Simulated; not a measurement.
{"formula": "Sn2MoO6", "space_group": "P4_2/mnm", "property": "vacancy", "of": {"defect": "Mo vacancy", "charge": 0}, "method": {"name": "r²SCAN+U (U = 2.7 eV on Mo) supercell, relaxed in a fixed cell", "program": "dft", "known_error": ""}, "notes": ["Only the neutral defect was calculated, though in a crystal with a gap a charged one may cost less.", "The values leave out spin–orbit coupling.", "The remaining notes are on the crystal's structure and ground state.", "The gap in r²SCAN+U may be too narrow, but a U on Mo or W can also open a gap in a crystal that is really a metal.", "r²SCAN+U can choose the wrong magnetic order, or give one to a crystal that really has none."], "structure": {"cell": {"a": 4.725, "c": 9.626}, "sites": [["Sn", "4e", 0, 0, 0.3329], ["Mo", "2a", 0, 0, 0], ["O", "4f", 0.3011, 0.3011, 0], ["O", "8j", 0.3061, 0.3061, 0.3344]], "relaxed_in": "r²SCAN+U (U = 2.7 eV on Mo)", "starting_structure": "a calculated one from the Alexandria database"}, "values": {"formation_energy_with_its_atom_put_in_its_element_eV": null, "element_as": null, "change_of_net_moment_muB": null}, "ground_state": {"method": "r²SCAN+U", "program": "dft", "energy_above_hull_meV_per_atom": 17, "magnetic_order": "antiferromagnetic"}, "notes_on_the_results": {"notes": ["Its energy isn't settled. With the atom put back, the supercell doesn't return to the crystal's state, but stays 0.54 eV above it. In a supercell of 108 atoms that repeats every 10.6 Å, the calculation gave 8.30 eV for the vacancy, against Mo's fitted energy. Relaxed again without the vacancy, the supercell stays 0.54 eV above the undistorted crystal, so the vacancy is set against the undistorted one, with only 0.05 eV taken off for that. A lone vacancy's energy in this crystal may be very different, so nothing here counts as a value. A learned potential (PET-OMat) gave DFT its first guess. Five further starting structures for DFT had a new bond or two between the vacancy's anions, or one anion moved into the empty site. Those gave no clearly lower form."]}, "run_times": {"this_property": ["The learned potential PET-OMat, relaxations of a supercell with a vacancy (107 atoms, 1 defect position): 57 s on 16 vCPUs (AMD EPYC).", "r²SCAN+U relaxation in a fixed cell, 13 runs (8 k-points, spin-polarised): from 5.7 min (107 atoms, 12 steps) to 15 min (107 atoms, 18 steps) on 16 vCPUs (AMD EPYC), summing to 2.5 h.", "r²SCAN+U single point (36 atoms, 24 k-points, spin-polarised): 61 s on 4 vCPUs (AMD EPYC).", "r²SCAN+U single point, 4 runs (spin-polarised): from 32 s (36 atoms, 36 k-points) to 4.5 min (108 atoms, 12 k-points) on 16 vCPUs (AMD EPYC), summing to 10 min.", "r²SCAN+U relaxation in a fixed cell, 6 runs (107 atoms, 8 k-points, spin-polarised): from 12 min (18 steps) to 21 min (34 steps) on 16 vCPUs (AMD EPYC), summing to 1.7 h.", "r²SCAN+U single point (107 atoms, 12 k-points, spin-polarised): 1.9 min on 16 vCPUs (AMD EPYC).", "Together these used 70 vCPU-hours.", "Its runs, timed or not, include those on the perfect crystal, but not any shared ones behind its element's energy."]}}